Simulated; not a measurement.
{"step": "O3* → O2* + O*", "covered_by": "acac*, 3 in the cell, or 1.9 a nm²", "abbreviations": {"acac": "acetylacetonate, C5H7O2"}, "face": "Ir(111)", "about": "Part of a network of reactions for the thermal atomic layer deposition of Ir on itself. The slab was cut from the crystal at rev-vdW-DF2's lattice (a = 3.859 Å), and is 11.1 Å thick, with its lowest 67% of atoms held. In rev-vdW-DF2's tests of this slab with Cl, CO and an adatom, a finer k-mesh than the energies' moved an energy of adsorption by up to 0.02 eV (1.0%), a wider cell (where the site was the same) by 0.05 eV (2.3%), and more held layers by 0.06 eV (2.9%), where the percentages are of those energies' mean size.", "method": "Plane-wave PAW DFT in our DFT code. rev-vdW-DF2 made the structures and vibrations, from starts that learned potentials proposed, and r²SCAN+rVV10, optB88-vdW and RPBE are single points on those structures. optB88-vdW is close kin to rev-vdW-DF2, so their agreement shows little. RPBE has no dispersion, so it binds large fragments too weakly, to the slab and to each other. A star marks what is adsorbed. Energies are electronic, with no zero-point energy unless they say so. PET-MAD ran with D3 dispersion. The slab is Ir150, with its lowest 100 atoms held, in a cell of 1.61 nm² by 30 Å, with a dipole correction. Its k-mesh is 2×2 shifted for structures and 3×3 shifted for energies, which are extrapolated from a Gaussian smearing of 0.2 eV. Each energy had a search for lower electronic states. rev-vdW-DF2's also tested for a magnet, and the other methods have spin only where it found one. In a bond or a structure the slab's atoms are marked (s) and the layer's (l), and z is from the slab's highest atom under the layer alone. Atoms count as bonded within 1.22 times the sum of their covalent radii plus 0.1 Å, and hollows of different stacking aren't told apart. Wavenumbers are with the slab held still, so by the reduced mass the stretch of a bond to one of its atoms is too low, by up to about half where that atom is much the lighter. The layer is held still too, so the stretch of a heavy atom's bond to one of its light atoms can be several times too low. The layer's copies are spectators, and whatever the equation names is added to them. Every structure has that same count, which stay whole on the slab but are arranged anew, and its energy is taken against the layer alone, as its own search arranged it, which needn't be the lowest way. What is added can squeeze the spectators into the rest of a small cell, which can cost more than on a wide face at this coverage. Only a metal atom that is added, bare or in a complex, may bond to spectators, and not if one of its ligands is their like. Any other bond to one counts as another species, and so as another step. Whether such a layer would form, or last at a process's temperature, isn't tested here. Each reactant and product is at its lowest found, in a cell of its own with the whole layer. But O3* was sought by landing the free molecule, so a lower form may lie behind a barrier. A path may pass through such a form, and the values still count from the given one.", "the_layer_alone_in_rev-vdW-DF2": {"copies_by_their_bonds": {"C to 1 Ir (×2); O to 1 Ir (×2)": 3}}, "search": "The learned potential PET-MAD began 18 scans and 40 guesses with the bonds half made, tried tops in 64 further arrangements of the spectators, and refined the lowest. DFT tried 3 of its lowest paths, and a lower one may exist. Moves between sites, of the spectators too, are taken to be faster than the step.", "known_errors": ["Against 15 barriers of small molecules on Ru, Rh, Ir and NiAl, derived from measurements (three are those of functionals that match molecular beams, one of them RPBE), the mean absolute error was 0.41 eV (46% of the mean size) in rev-vdW-DF2, 0.50 (55%) in r²SCAN+rVV10, 0.35 (39%) in optB88-vdW and 0.16 (18%) in RPBE. On average rev-vdW-DF2 put the 7 from the gas 0.56 eV (77%) too low, the 5 splittings on the surface 0.29 eV (31%) too low and the 3 recombinations 0.28 eV (22%) too high. In rev-vdW-DF2, 29 differences between them of over 0.2 eV (0.87 on average) were 58% off, and 86% had the right sign. So rev-vdW-DF2 missed our pass mark (0.2 eV and 25%, with differences under 50% off and 85% right in sign). RPBE met it. Trends between faces are barely tested. No measured case had a halogen, a precursor or a large ligand, or was on Mo or a silicide.", "That check is of clean faces. Among spectators only two values were checked, water's binding among O on Ru and CO's barrier to burning among O on Rh (with 0.44 of a layer, against the measured 0.5), and the mean absolute error was 0.18 eV (20% of the mean size) in rev-vdW-DF2, 0.33 (37%) in r²SCAN+rVV10, 0.18 (21%) in optB88-vdW and 0.27 (30%) in RPBE. These are too few for a pass.", "A lower arrangement may exist. A fragment that is no step's reactant has seldom had such a start.", "Of 161 random states and tops on covered faces, a search twice as long from another seed found one lower by over 0.1 eV for 29 (18%), by 1.12 eV at most, and only a higher one for 25. It found one for 1 of the 2 that had none.", "In 14 random cases with no spin in the narrower cells, VASP's r²SCAN+rVV10 gave the saddles' heights over their two ends within 0.008 eV of this program's on average (1.0% of their mean size), and 0.04 eV at worst."], "outcome": "In DFT a rough band between a minimum of the reactants and one of the products showed no saddle above both, so the top is the highest minimum on it.", "top_above_the_reactants_eV": {"covered": {"rev-vdW-DF2": 0.0, "r²SCAN+rVV10": 0.0, "optB88-vdW": 0.0, "RPBE": 0.0, "range": "0.00 eV, of values near zero (0.00 eV without RPBE)"}}, "top_above_the_free_molecule_eV": {"covered": {"rev-vdW-DF2": -2.86, "r²SCAN+rVV10": -3.25, "optB88-vdW": -2.98, "RPBE": -1.89, "range": "1.36 eV, 50% of their mean size (0.39 eV without RPBE)", "signs": "agree"}}, "top_above_the_products_eV": {"covered": {"rev-vdW-DF2": 2.33, "r²SCAN+rVV10": 2.46, "optB88-vdW": 2.31, "RPBE": 2.15, "range": "0.31 eV, 13% of their mean size (0.15 eV without RPBE)"}}, "reaction_energy_eV": {"covered": {"rev-vdW-DF2": -2.33, "r²SCAN+rVV10": -2.46, "optB88-vdW": -2.31, "RPBE": -2.14, "range": "0.32 eV, 14% of their mean size (0.15 eV without RPBE)", "signs": "agree"}}, "entrance": "PET-MAD pressed the molecule through the layer onto the slab and lifted it off in several ways, and DFT relaxed only the highest point of the lowest one or two, with the height of its centre held and springs that keep its bonds from stretching far, which can raise it. A point whose layer then moved by over 0.8 Å is passed over, so the easiest way in may be lower. It lay 4.2 Å from the slab, and at -0.64 eV against the free molecule in rev-vdW-DF2. So no clear barrier over the gas was seen, but the potential may hide one further in. The layer moved by up to 0.5 Å in that relaxation, so a point further in may lie higher.", "rates": {"about": "By transition-state theory, at kT/h over the highest in free energy of the top and the two sides, with no tunnelling, diffusion or count of equivalent paths. Where two fragments meet, a constant is per site, and is to be multiplied by both coverages. The adsorbate's atoms vibrate harmonically on a rigid slab, with imaginary modes and those under 50 cm⁻¹ raised to that, which understates the entropy of what is loosely bound. They leave out the layer's own vibrations and the entropy of its arrangements.", "°C": [200, 300, 400], "forward": {"rev-vdW-DF2_zero_point_change_to_the_top_eV": 0.0, "rev-vdW-DF2_prefactor_over_the_top_at_300_°C_per_s": "1.2e+13", "log10_rate_constant_per_s": {"rev-vdW-DF2": [13.0, 13.1, 13.1], "r²SCAN+rVV10": [13.0, 13.1, 13.1], "optB88-vdW": [13.0, 13.1, 13.1], "RPBE": [13.0, 13.0, 13.1], "range": [0.0, 0.1, 0.0], "range_without_RPBE": [0.0, 0.0, 0.0]}}, "backward": {"rev-vdW-DF2_zero_point_change_to_the_top_eV": -0.03, "rev-vdW-DF2_prefactor_over_the_top_at_300_°C_per_s": "1.8e+14", "log10_rate_constant_per_s": {"rev-vdW-DF2": [-10.4, -6.0, -2.9], "r²SCAN+rVV10": [-11.8, -7.2, -3.9], "optB88-vdW": [-10.2, -5.9, -2.8], "RPBE": [-8.5, -4.4, -1.5], "range": [3.3, 2.8, 2.4], "range_without_RPBE": [1.6, 1.3, 1.1]}}, "from_the_gas": {"about": "Of an ideal gas that is trapped at every collision, and then either leaves or takes this step, on 15 sites a nm². It assumes a free way to where the path begins, which may be a ready hole in the layer, so the real chance may be orders of magnitude lower.", "collisions_per_site_and_s_at_10_Pa": [12000.0, 11000.0, 9800.0], "log10_chance_per_collision_if_the_way_in_is_free": {"rev-vdW-DF2": [0.0, 0.0, 0.0], "r²SCAN+rVV10": [0.0, 0.0, 0.0], "optB88-vdW": [0.0, 0.0, 0.0], "RPBE": [0.0, 0.0, 0.0], "range": [0.0, 0.0, 0.0], "range_without_RPBE": [0.0, 0.0, 0.0]}}}, "in_rev-vdW-DF2": {"apart": {"O3*": "O to 1 Ir (×2)", "O*": "O to 3 Ir", "O2*": "O to 1 Ir (×2)"}, "along_the_path": {"before": {"eV_against_the_top_on_the_structures_mesh": 0.0, "parting_O2–O3_Å": 1.47, "bonded": "O to 1 Ir (×2)"}, "top": {"eV_against_the_top_on_the_structures_mesh": 0.0, "parting_O2–O3_Å": 1.47, "bonded": "O to 1 Ir (×2)"}, "after": {"eV_against_the_top_on_the_structures_mesh": -1.03, "parting_O2–O3_Å": 2.75, "bonded": "O to 1 Ir (×3)"}}, "at_the_top": {"bonds_to_the_slab_Å": {"O1–Ir(s)": [1.99], "O3–Ir(s)": [1.99]}, "own_bonds_Å": {"O1–O2": 1.44, "O2–O3": 1.47}, "bader_charge_e": -0.89, "bader_charges_e": {"O1": -0.39, "O2": -0.07, "O3": -0.42}, "work_function_eV": {"the_layer_alone": 4.07, "with_it": 4.25}, "wavenumbers_cm-1": "69i 83 167 211 311 431 507 552 720", "to_the_nearest_spectators_Å": ["O3–H(l) 2.36", "O1–O(l) 2.94", "O3–H(l) 3.64"], "structure_Å": "O1 0.00 0.00 1.93; O2 -0.11 -1.41 2.22; O3 1.18 -2.04 1.93; Ir(s) 0.05 0.30 -0.04; Ir(s) 1.48 -2.14 -0.03; H(l) 3.26 -2.06 3.06; O(l) 1.22 2.67 2.02; H(l) 2.11 -5.05 3.75"}}, "notes": ["On the clean face's lowest proposed path DFT found no saddle, as it only falls towards the products, so there is no top to compare.", "Some of the clean face's values are from a cell of another width."], "doubts": ["Some of these results are doubtful; see the notes after them."], "notes_on_the_results": {"doubts": ["In rev-vdW-DF2 3 of 4 starts of O3* didn't stay as they were. The lowest of those became O2* + O*, 1.01 eV below the given state, which may be short-lived.", "On PET-MAD 22 of 56 starts of O3* broke up, so it may split where it reaches the slab, as most of those starts put it in a ready hole in the layer. Its state is only the lowest that stayed whole.", "In rev-vdW-DF2 1 of 4 starts of O2* didn't stay as they were. The lowest of those became 2 O*, 1.06 eV below the given state, which may be short-lived."]}, "run_times": ["a search for a fragment's layers with the learned potential PET-MAD (276 atoms): 7,503 s on 16 vCPUs (AMD EPYC).", "anneals by molecular dynamics, and relaxations with a learned potential, and not DFT (192 atoms): 112 s on one shared H100.", "relaxations with a learned potential, and not DFT (192 atoms): 3 s on one shared H100.", "rev-vdW-DF2 relaxation of a slab in our DFT code, 4 runs (192 atoms): 478 to 902 s each on 16 vCPUs (AMD EPYC).", "a run of our DFT code that needed more memory, 3 runs (192 to 195 atoms): 252 to 340 s each on 16 vCPUs (AMD EPYC).", "rev-vdW-DF2 single point on a slab in our DFT code, with a search for lower electronic states, 3 runs (192 to 195 atoms): 755 to 864 s each on 32 vCPUs (AMD EPYC).", "a search for a fragment's poses with the learned potential PET-MAD (153 atoms): 1,527 s on 16 vCPUs (Intel Xeon).", "a search for a step's saddles with the learned potential PET-MAD, 2 runs (153 to 195 atoms): 3,307 to 4,422 s each on 16 vCPUs (Intel Xeon).", "a search for a fragment's poses among spectators with the learned potential PET-MAD (195 atoms): 1,964 s on 16 vCPUs (AMD EPYC).", "rev-vdW-DF2 search for a saddle and its ends in our DFT code, with the learned potential PET-MAD choosing the steps (195 atoms): 9,686 s on 16 vCPUs (Intel Xeon).", "r²SCAN+rVV10 single point on a slab in our DFT code, with a search for lower electronic states, 2 runs (192 to 195 atoms): 801 to 957 s each on 16 vCPUs (AMD EPYC).", "optB88-vdW single point on a slab in our DFT code, with a search for lower electronic states, 2 runs (192 to 195 atoms): 325 to 366 s each on 16 vCPUs (AMD EPYC, Intel Xeon).", "RPBE single point on a slab in our DFT code, with a search for lower electronic states, 2 runs (192 to 195 atoms): 196 to 283 s each on 16 vCPUs (AMD EPYC).", "rev-vdW-DF2 single point on a slab in our DFT code, with a search for lower electronic states (192 atoms): 160 s on 16 vCPUs (AMD EPYC).", "rev-vdW-DF2 force constants of an adsorbate by finite differences in our DFT code (195 atoms): 1,208 s on 16 vCPUs (AMD EPYC)."]}